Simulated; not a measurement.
{"formula": "CoSn2O5", "space_group": "Cmcm", "property": "Mössbauer parameters", "of": {"nucleus": "119Sn"}, "method": {"name": "r²SCAN", "program": "dft", "known_error": "In our tests its isomer shifts missed 27 measured ones by 0.12 mm/s on average, and its splittings were typically a quarter off, and too large for tin(II)."}, "notes": ["The parameters are for atoms at rest. Velocities are for the γ ray of 23.87 keV. They are calculated without the U, on the structure and in the magnetic order that r²SCAN+U gave. The splitting has the sign of eQVzz, for the excited level's tabulated quadrupole moment Q of −132 mb (Stone, IAEA, INDC(NDS)-0833, 2021).", "The hyperfine field rests on the calculated magnetic order, leaves out its orbital and dipolar parts, and isn't given as a value. At Sb in Pd₂MnSb it was 15% too large (Phys. Rev. C 13, OSTI 7362589).", "The isomer shift is against CaSnO₃ or SnO₂, from the density at the nucleus by a straight line that is fitted to the measured shifts of 27 sites. How well it ranks similar crystals hasn't been tested.", "Spin–orbit coupling is left out, which can move the gradients at and beside Sn. In our tests it moved some heavy elements' by next to nothing, and Bi's in Bi₂Se₃ by over half.", "The gradients are those of the magnetic state, whose order, uneven filling of the orbitals or slight distortion can give a site a gradient or an asymmetry that the structure's symmetry forbids.", "The remaining notes are on the crystal's structure and ground state.", "In our tests on oxides, the gap in r²SCAN with a U missed measured ones by 0.5 eV on average, and was about as often too wide as too narrow.", "r²SCAN+U can choose the wrong magnetic order, or give one to a crystal that really has none."], "caution": "The crystal's structure or ground state is in some doubt; see the notes after the results.", "structure": {"cell": {"a": 3.937, "b": 10.351, "c": 10.255}, "sites": [["Co", "4c", 0, 0.1862, 0.25], ["Sn", "8f", 0, 0.1363, 0.5668], ["O", "4c", 0, 0.777, 0.25], ["O", "8f", 0, 0.0515, 0.1137], ["O", "8f", 0, 0.3059, 0.0628]], "relaxed_in": "r²SCAN+U (U = 2.3 eV on Co)", "starting_structure": "a calculated one from the Open Quantum Materials Database"}, "values": {"sites": {"Sn": {"isomer_shift_mm_per_s": 0.19, "quadrupole_splitting_mm_per_s": 0.41, "Vzz_1e21_V_per_m2": -4.85, "asymmetry": 0.28, "Vzz_axis": "at 60° to its shortest bond (to O)", "contact_hyperfine_field_T": null}}}, "ground_state": {"method": "r²SCAN+U", "program": "dft", "energy_above_hull_meV_per_atom": 49, "magnetic_order": "antiferromagnetic"}, "notes_on_the_results": {"notes": ["At Sn the calculation gives a contact hyperfine field of size 9.4 T.", "By Löwdin's projections, Sn's valence shell holds 0.83 s and 1.45 p electrons, of which the p orbital along the axis of Vzz holds 0.48 electrons, and the two across it 0.48 each on average. These counts move charge from anions to cations, so they compare only between sites with like neighbours, and to about 0.03 electron. In our tests an imbalance of under 0.2 electron followed the gradient poorly. In a few test crystals an s electron was worth about +3.6 mm/s of shift, and a p electron −0.4.", "The remaining notes are on the crystal's structure and ground state.", "The electrons with a U may settle in several states, and this is the lowest that a search found in this cell."]}, "run_times": {"this_property": ["r²SCAN single point, 3 runs (32 atoms, spin-polarised): from 29 s (24 k-points) to 72 s (108 k-points) on 16 vCPUs (AMD EPYC), summing to 2.8 min.", "r²SCAN single point with electric field gradients (32 atoms, 108 k-points, spin-polarised): 57 s on 16 vCPUs (AMD EPYC).", "Together these used 61 vCPU-minutes."]}}